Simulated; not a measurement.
{"formula": "InAl2Br8", "space_group": "C2/m", "property": "magnetic ordering temperature, exchange couplings and magnons", "method": {"name": "r²SCAN+rVV10 fit to collinear orders' energies, with a classical Monte Carlo", "program": "The DFT code and UppASD 6.0.2", "known_error": "Our tests had too few crystals with such spins to give its error."}, "notes": ["The couplings are from the energies of collinear orders, with the relaxed crystal held. 10 runs were made, in cells of up to 22 atoms. The k-meshes have 30 to 36 points.", "The magnons are from linear spin-wave theory without anisotropy.", "The Curie–Weiss temperature is much rougher than an ordering temperature, and can have the wrong sign where couplings compete.", "A coupling's neighbours are the number of such pairs that an atom of its first site has, on average.", "With the same couplings, quantum spins S would have mean-field and Curie–Weiss temperatures (S + 1)/S times as large as these classical ones.", "The remaining notes are on the crystal's structure and ground state.", "r²SCAN+rVV10 can choose the wrong magnetic order, or give one to a crystal that really has none."], "caution": "Some of these results are doubtful; see the notes after them.", "structure": {"cell": {"a": 13.689, "b": 8.071, "c": 6.524, "beta": 95.81}, "sites": [["In", "2a", 0, 0, 0], ["Al", "4i", 0.1852, 0, 0.634], ["Br", "4i", 0.1812, 0, 0.2759], ["Br", "4i", 0.3449, 0, 0.7641], ["Br", "8j", 0.0978, 0.2281, 0.7412]], "relaxed_in": "r²SCAN+rVV10", "starting_structure": "a calculated one from the Alexandria database"}, "values": {"neel_temperature_K": 51, "mean_field_temperature_K": 79, "curie_weiss_temperature_K": -87, "model_keeps_the_order": true, "magnon_bandwidth_meV": 44, "fastest_magnon_speed_km_per_s": 44, "slowest_magnon_speed_km_per_s": 13, "mean_spins_with_what_they_induce_μB": {"In": 1.0}, "chief_couplings": [{"pair": "In–In", "distance_Å": 6.52, "neighbours": 2, "spins": "opposed", "J_meV": -0.93}, {"pair": "In–In", "distance_Å": 7.95, "neighbours": 4, "spins": "opposed", "J_meV": -4.9}, {"pair": "In–In", "distance_Å": 8.07, "neighbours": 2, "spins": "parallel", "J_meV": -0.46}]}, "ground_state": {"method": "r²SCAN+rVV10", "program": "dft", "energy_above_hull_meV_per_atom": 66, "magnetic_order": "antiferromagnetic"}, "notes_on_the_results": {"notes": ["No d or f shell in it has a moment of over 0.25 μB, so the model takes the atoms with the largest moments for its spins. Such moments needn't act as rigid spins, so its temperatures may be far off.", "They are fitted to E = −Σ J e·e over pairs of unit vectors, so a positive J favours parallel spins. There are 3 couplings, out to 8.1 Å, which take in those of longer bonds. The fit misses the energies by 0.08 meV per spin, where those energies span 22 meV per spin.", "All of one atom's couplings add up to: In +20.5 meV. In such a sum each counts as positive where it favours this order. In the model, parallel spins lie 21 meV per spin above this order, with the structure held.", "In the model this order is stable against every small turn, so no spiral, canting or other order lies lower.", "The remaining notes are on the crystal's structure and ground state.", "The crystal's relaxation moved far from the starting structure.", "In r²SCAN+rVV10, a gap as narrow as this crystal's is often half the real one, or less."]}, "run_times": {"this_property": ["r²SCAN+rVV10 single point, 10 runs (22 atoms, spin-polarised): from 10 s to 27 s (both of those: 30 k-points) on 16 vCPUs (Intel Xeon), summing to 2.8 min.", "UppASD, classical Heisenberg Monte Carlo temperature scan with the model's ground state and spin waves (2 spins and 8 couplings per cell, supercells of some thousands of spins): 22 s on 16 vCPUs (AMD EPYC).", "Together these used 51 vCPU-minutes."]}}